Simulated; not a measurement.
{"formula": "TiV14Mo", "space_group": "Cmmm", "property": "magnetic ground state among collinear orders", "method": {"name": "r²SCAN", "program": "dft", "known_error": "On metals of V to Ni other than oxides and halides in our tests, it told rightly whether a magnet has a net moment or is an antiferromagnet in 82 of 96, made strong magnets' net moments 14% too large on average, and gave moments to 13 of 22 that have no magnetic order. Its competing phases and elements may have used any of our builds. Put on one zero, their energies agreed within 0.13 meV per atom in nine of ten, but about one magnetic run in fifty ended in another state."}, "notes": ["The moments are spins alone, and a site's is that within a sphere whose radius is about 0.4 of its atom's shortest bond.", "A label such as V1 counts that element's sites, in the structure's order.", "Plain r²SCAN's moments in the antiferromagnetic metals that we tested were about right where the measured ones are large, but 1 to 2 μB too high where those are about 2 μB or less. Plain r²SCAN also gives moments, small or large, to many metals that have no magnetic order."], "caution": "Some of these results are doubtful; see the notes after them.", "structure": {"cell": {"a": 6.058, "b": 8.547, "c": 8.558}, "sites": [["Ti", "2a", 0, 0, 0], ["V", "2c", 0.5, 0, 0.5], ["V", "2d", 0, 0, 0.5], ["V", "4e", 0.25, 0.25, 0], ["V", "4f", 0.25, 0.25, 0.5], ["V", "8n", 0, 0.2448, 0.2574], ["V", "8o", 0.2558, 0, 0.256], ["Mo", "2b", 0.5, 0, 0]], "relaxed_in": "r²SCAN", "starting_structure": "a calculated one from the Alexandria database"}, "values": {"magnetic_order": "antiferromagnetic", "kind_of_order_is_decided_in_this_method": true, "net_moment_μB_per_formula_unit": 0.0, "site_moments_μB": {"Ti": [0.19, -0.19], "V1": [0.68, -0.68], "V2": [0.84, -0.84], "V3": [1.09, -1.09], "V4": [0.39, -0.39], "V5": [0.64, -0.64], "V6": [0.8, -0.8, 0.77, -0.77]}, "list_of_orders": [{"order": "the ground state's order (spins opposed in half of the V1–V6 pairs at 2.51 Å, half of the V2–V6 pairs at 2.56 Å, half of the V4–V5 pairs at 2.56 Å, half of the V3–V5 pairs at 2.64 Å and all of the V3–V3 pairs at 3.01 Å)", "energy_meV_per_magnetic_atom": -3.0}, {"order": "spins opposed in half of the V2–V6 pairs at 2.56 Å, all of the V3–V5 pairs at 2.64 Å and none of the V3–V3 pairs at 3.01 Å (0.3 μB on Ti and 0.2 to 0.8 μB on only 79% of the V)", "energy_meV_per_magnetic_atom": -0.1}, {"order": "spins opposed in half of the V2–V6 pairs at 2.56 Å, all of the V3–V5 pairs at 2.64 Å and none of the V3–V3 pairs at 3.01 Å (0.3 μB on Ti and 0.3 to 0.8 μB on only 64% of the V)", "energy_meV_per_magnetic_atom": -0.1}, {"order": "parallel spins (0.3 μB on Ti and 0.2 to 0.9 μB on only half of the V)", "energy_meV_per_magnetic_atom": 0}]}, "ground_state": {"method": "r²SCAN", "program": "dft", "energy_above_hull_meV_per_atom": 29}, "notes_on_the_results": {"notes": ["By their coarse meshes of k-points, the list's energies can be several meV off.", "Spins are opposed in half of the V1–V6 pairs at 2.56 Å and in half of the V2–V6 pairs at 2.60 Å.", "This is the lowest state found from 82 collinear starts. The list's distances and energies, per magnetic atom, are from rougher runs with fewer k-points, on the structure relaxed from parallel spins. With the two compared states relaxed and with the full k-points, this state lies 6.9 meV per magnetic atom below parallel spins. The list leaves out further states, from −0.1 up. The atoms that count as magnetic here are 6/7 of the V.", "In its magnetic order, a distortion shifts atoms by up to 0.02 Å, which is averaged out in the structure that is given."]}}